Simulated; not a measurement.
{"material": "TiPt₃ on BAs(001)", "family": "metallic compounds on III–V and II–VI semiconductors", "design": {"semiconductor": "BAs", "face": "(001)", "contact": "TiPt3"}, "name": "TiPt₃ on BAs(001)", "semiconductor": "BAs", "semiconductor_face": "(001)", "contact": "TiPt3", "contact_structure": "relaxed from COD 1539263", "contact_space_group": "Pm-3m", "spin": "none, so any magnetic order is left out", "terminating_element": null, "segregated_element": null, "method": "Periodic cells of alternating semiconductor and contact, each with two interfaces and its own orientation of the contact, which takes the strain. The learned potential PET-MAD chose each cell's endings and arrangement. Our DFT code then relaxed all but the semiconductor's middle in r²SCAN (PAW, 480 eV). A barrier joins r²SCAN's Fermi level to the bulk's HSE06 band edges through the electrostatic potential in that middle, with spin–orbit coupling in the valence edge. It and the interface energy are means of the cell's two interfaces. The interface energy is against the bulk semiconductor and the strained contact, whose strain energy is the learned potential's, at the chemical potentials given, which are in the middle of any range that is left free, and against the pure element for any added atoms. That with no reservoir has each cell at the potentials that favour it least, of those that the two crystals allow. A relaxation has settled once its forces are under 0.12 eV/Å and the next step promises under 0.03 eV, or once they are under 0.35 eV/Å and two steps have gained under 0.03 eV.", "check_against_measurements": {"summary": "This method failed its comparison with measurements on such contacts. Against 47 published barriers of cleanly laid contacts on III–V crystals, nearly all pure metals and two on an antimony-covered face, it was 0.30 eV off (root mean square), and 0.19 eV too low on average. The difference between two contacts on one crystal was 0.22 eV off, which is worse than the 0.17 eV of predicting none, though the difference between two semiconductors under one metal did beat that. These compounds, the ordered alloys and interface energies are unchecked. So these values are this method's, and aren't known to be a real contact's.", "properties": {}}, "notes": ["arsenic's chemical potential is against its layers as r²SCAN relaxed them, which lie much further apart than in grey arsenic", "every interface is clean and at 0 K; the search lets the outer 3 to 4 Å of each crystal mix, which for a reactive metal can take up most or all of the contact, as that may be only 11 Å thick", "the search is short and can miss the lowest arrangement, and the barriers have no image lowering or band bending", "the k-mesh is shifted to leave out the zone's centre, so states at a band's very edge aren't sampled; a negative barrier means that the Fermi level lies in the band, and its size is rough", "VASP supplied the band edges' small steps from the k-mesh to the true extrema, and the spin–orbit shift"], "caution": "Some of these results are doubtful; see the notes after them.", "electron_barrier_eV": 1.35, "hole_barrier_eV": 0.41, "hse06_band_gap_eV": 1.76, "interface_energy_J_per_m2": 1.27, "interface_energy_with_no_reservoir_J_per_m2": 1.62, "values_are": "means over the cells", "cells_without_a_result": 0, "barrier_standard_error_eV": 0.1, "barrier_standard_error_is": "from the 0.14 eV by which such a contact's cells usually scatter", "chemical_potentials_against_the_elements_eV": {"B": -0.1, "As": -0.1, "Ti": -1.84, "Pt": -0.61}, "cells": [{"contact_face": "(110)", "contact_strains_percent": [5.7, -0.3], "area_angstrom2": 68.7, "formula": "As60B54Pt51Ti15", "electron_barrier_eV": 1.44, "hole_barrier_eV": 0.32, "interface_energy_J_per_m2": 1.18, "rough_electron_barriers_at_the_semiconductors_upper_and_lower_faces_from_the_field_in_its_middle_eV": [1.33, 1.56], "k_mesh": [4, 4, 1], "largest_force_eV_per_angstrom": 0.058, "relaxation_settled": true, "thickest_mixed_layer_angstrom": 0.0, "contact_atoms": 66, "contact_atoms_over_3.6_angstrom_from_the_semiconductors": 49, "structure_from_the_learned_potential": {"lattice_angstrom": [[6.769, 0.0, 0.0], [0.0, 10.154, 0.0], [0.5, -0.67, 39.129]], "species": ["Pt", "Pt", "Pt", "Pt", "Pt", "Pt", "Pt", "Pt", "Pt", "Ti", "Ti", "Ti", "Pt", "Pt", "Pt", "Pt", "Pt", "Pt", "As", "As", "As", "As", "As", "As", "B", "B", "B", "B", "B", "B", "As", "As", "As", "As", "As", "As", "B", "B", "B", "B", "B", "B", "As", "As", "As", "As", "As", "As", "B", "B", "B", "B", "B", "B", "As", "As", "As", "As", "As", "As", "B", "B", "B", "B", "B", "B", "As", "As", "As", "As", "As", "As", "B", "B", "B", "B", "B", "B", "As", "As", "As", "As", "As", "As", "B", "B", "B", "B", "B", "B", "As", "As", "As", "As", "As", "As", "B", "B", "B", "B", "B", "B", "As", "As", "As", "As", "As", "As", "B", "B", "B", "B", "B", "B", "As", "As", "As", "As", "As", "As", "B", "B", "B", "B", "B", "B", "As", "As", "As", "As", "As", "As", "Pt", "Pt", "Pt", "Pt", "Pt", "Pt", "Ti", "Ti", "Ti", "Pt", "Pt", "Pt", "Pt", "Pt", "Pt", "Pt", "Pt", "Pt", "Pt", "Pt", "Pt", "Ti", "Ti", "Ti", "Pt", "Pt", "Pt", "Pt", "Pt", "Pt", "Pt", "Pt", "Pt", "Ti", "Ti", "Ti", "Pt", "Pt", "Pt", "Pt", "Pt", "Pt", "Pt", "Pt", "Pt", "Ti", "Ti", "Ti"], "cartesian_positions_angstrom": [[1.74, 3.284, -16.145], [6.296, 6.606, -16.07], [4.022, 9.966, -16.099], [3.986, 4.944, -16.079], [6.309, 1.526, -15.998], [1.776, 8.297, -16.011], [3.869, 2.284, -14.83], [6.364, 9.2, -14.736], [1.777, 5.786, -14.694], [6.219, 4.021, -14.621], [3.961, 7.475, -14.567], [1.666, 0.647, -14.138], [1.661, 3.224, -13.5], [4.084, 9.95, -13.467], [6.032, 6.643, -13.419], [4.141, 4.717, -13.384], [6.065, 1.772, -13.293], [1.746, 8.137, -13.193], [1.667, 10.066, -11.552], [5.098, 3.356, -11.527], [1.737, 6.533, -11.289], [5.013, 9.669, -11.27], [1.683, 3.877, -11.26], [5.154, 7.143, -11.23], [0.011, 10.099, -10.25], [3.425, 3.392, -10.228], [6.72, 3.512, -10.21], [3.302, 10.064, -10.191], [3.421, 6.753, -10.12], [0.053, 6.804, -10.063], [6.757, 1.712, -9.101], [3.356, 1.669, -9.067], [3.464, 5.056, -8.956], [3.333, 8.444, -8.919], [0.053, 8.494, -8.916], [6.736, 5.107, -8.914], [5.067, 1.693, -7.854], [1.672, 1.69, -7.843], [1.714, 5.072, -7.784], [5.075, 8.471, -7.768], [5.086, 5.085, -7.709], [1.693, 8.462, -7.697], [1.693, 3.37, -6.605], [5.077, 0.023, -6.601], [5.079, 3.363, -6.59], [1.691, 0.027, -6.578], [5.075, 6.785, -6.552], [1.696, 6.756, -6.555], [3.388, 0.021, -5.389], [3.383, 3.371, -5.395], [3.385, 6.773, -5.364], [-0.004, 0.013, -5.388], [0.003, 3.372, -5.394], [0.0, 6.765, -5.368], [3.386, 1.697, -4.184], [3.386, 5.07, -4.19], [3.384, 8.473, -4.189], [0.001, 1.694, -4.185], [-0.001, 5.068, -4.189], [0.001, 8.468, -4.19], [5.077, 8.461, -2.992], [5.077, 1.692, -2.992], [5.077, 5.077, -2.992], [1.692, 8.461, -2.992], [1.692, 1.692, -2.992], [1.692, 5.077, -2.992], [5.077, 0.0, -1.795], [5.077, 3.384, -1.795], [5.077, 6.769, -1.795], [1.692, 0.0, -1.795], [1.692, 3.384, -1.795], [1.692, 6.769, -1.795], [0.0, 6.769, -0.598], [0.0, 0.0, -0.598], [0.0, 3.384, -0.598], [3.384, 6.769, -0.598], [3.384, 0.0, -0.598], [3.384, 3.384, -0.598], [0.0, 8.461, 0.598], [0.0, 1.692, 0.598], [0.0, 5.077, 0.598], [3.384, 8.461, 0.598], [3.384, 1.692, 0.598], [3.384, 5.077, 0.598], [1.692, 5.077, 1.795], [1.692, 8.461, 1.795], [1.692, 1.692, 1.795], [5.077, 5.077, 1.795], [5.077, 8.461, 1.795], [5.077, 1.692, 1.795], [1.692, 6.769, 2.992], [1.692, 0.0, 2.992], [1.692, 3.384, 2.992], [5.077, 6.769, 2.992], [5.077, 0.0, 2.992], [5.077, 3.384, 2.992], [3.384, 3.382, 4.195], [3.379, 6.767, 4.19], [3.389, -0.002, 4.19], [-0.001, 3.383, 4.185], [0.003, 6.771, 4.182], [-0.005, -0.005, 4.182], [3.384, 5.08, 5.394], [3.384, 8.46, 5.386], [3.385, 1.686, 5.394], [0.008, 5.082, 5.372], [-0.0, 8.46, 5.382], [-0.009, 1.684, 5.372], [5.097, 5.094, 6.561], [1.67, 1.669, 6.561], [1.69, 8.488, 6.582], [5.077, 8.429, 6.583], [1.681, 5.073, 6.595], [5.087, 1.689, 6.596], [1.674, 3.324, 7.76], [5.059, 10.108, 7.762], [5.093, 3.439, 7.76], [1.708, 6.809, 7.759], [5.119, 6.739, 7.822], [1.648, 0.025, 7.822], [3.383, 3.381, 8.9], [3.397, 6.746, 8.965], [3.367, 0.014, 8.968], [6.768, 3.378, 9.01], [6.699, 10.125, 9.025], [0.068, 6.789, 9.023], [3.382, 8.456, 10.1], [3.12, 5.03, 10.115], [3.644, 1.734, 10.117], [0.463, 5.076, 10.123], [6.303, 1.686, 10.126], [0.002, 8.456, 10.354], [4.811, 8.786, 11.983], [1.969, 8.114, 11.996], [2.444, 2.323, 12.174], [4.312, 4.448, 12.179], [6.704, 5.694, 12.346], [0.05, 1.09, 12.355], [4.458, 6.705, 13.434], [2.29, 0.066, 13.437], [6.759, 3.396, 13.475], [2.186, 5.046, 13.691], [4.569, 1.764, 13.692], [0.006, 8.496, 13.734], [4.438, 9.344, 14.766], [2.318, 7.608, 14.781], [2.22, 2.542, 14.882], [4.531, 4.265, 14.893], [6.758, 5.997, 14.97], [-0.011, 0.817, 14.985], [4.499, 6.798, 16.257], [6.76, 3.404, 16.262], [2.258, 0.01, 16.25], [2.243, 5.116, 16.257], [4.505, 1.679, 16.25], [6.761, 8.477, 16.268], [4.508, 4.246, 17.625], [6.786, 0.873, 17.68], [2.242, 7.639, 17.592], [2.255, 2.571, 17.607], [4.524, 9.324, 17.576], [6.749, 5.938, 17.666], [2.255, 5.112, 18.997], [4.5, 1.701, 18.985], [6.77, 8.483, 19.002], [6.753, 3.405, 18.992], [2.248, 0.022, 19.035], [4.502, 6.774, 18.995], [2.224, 2.552, 20.301], [4.497, 9.313, 20.315], [6.758, 5.952, 20.356], [6.749, 0.854, 20.39], [2.263, 7.631, 20.353], [4.511, 4.25, 20.332], [6.736, 3.391, 21.714], [2.256, 0.013, 21.7], [4.513, 6.792, 21.739], [4.52, 1.711, 21.738], [6.757, 8.483, 21.768], [2.248, 5.112, 21.804]]}, "structure_relaxed_in_r2scan": {"lattice_angstrom": [[6.769, 0.0, 0.0], [0.0, 10.154, 0.0], [0.519, -0.685, 39.134]], "species": ["Pt", "Pt", "Pt", "Pt", "Pt", "Pt", "Pt", "Pt", "Pt", "Ti", "Ti", "Ti", "Pt", "Pt", "Pt", "Pt", "Pt", "Pt", "As", "As", "As", "As", "As", "As", "B", "B", "B", "B", "B", "B", "As", "As", "As", "As", "As", "As", "B", "B", "B", "B", "B", "B", "As", "As", "As", "As", "As", "As", "B", "B", "B", "B", "B", "B", "As", "As", "As", "As", "As", "As", "B", "B", "B", "B", "B", "B", "As", "As", "As", "As", "As", "As", "B", "B", "B", "B", "B", "B", "As", "As", "As", "As", "As", "As", "B", "B", "B", "B", "B", "B", "As", "As", "As", "As", "As", "As", "B", "B", "B", "B", "B", "B", "As", "As", "As", "As", "As", "As", "B", "B", "B", "B", "B", "B", "As", "As", "As", "As", "As", "As", "B", "B", "B", "B", "B", "B", "As", "As", "As", "As", "As", "As", "Pt", "Pt", "Pt", "Pt", "Pt", "Pt", "Ti", "Ti", "Ti", "Pt", "Pt", "Pt", "Pt", "Pt", "Pt", "Pt", "Pt", "Pt", "Pt", "Pt", "Pt", "Ti", "Ti", "Ti", "Pt", "Pt", "Pt", "Pt", "Pt", "Pt", "Pt", "Pt", "Pt", "Ti", "Ti", "Ti", "Pt", "Pt", "Pt", "Pt", "Pt", "Pt", "Pt", "Pt", "Pt", "Ti", "Ti", "Ti"], "cartesian_positions_angstrom": [[1.708, 3.303, -16.145], [6.257, 6.614, -16.085], [3.989, 9.997, -16.104], [3.985, 4.943, -16.085], [6.304, 1.532, -16.004], [1.745, 8.286, -16.032], [3.891, 2.328, -14.846], [6.307, 9.182, -14.756], [1.757, 5.792, -14.713], [6.215, 4.036, -14.633], [3.97, 7.528, -14.582], [1.629, 0.68, -14.106], [1.664, 3.245, -13.522], [4.059, 9.963, -13.468], [6.019, 6.637, -13.426], [4.114, 4.716, -13.364], [6.043, 1.758, -13.283], [1.718, 8.118, -13.22], [1.681, 10.051, -11.559], [5.084, 3.362, -11.523], [1.739, 6.514, -11.298], [5.024, 9.687, -11.279], [1.692, 3.848, -11.264], [5.169, 7.146, -11.233], [0.026, 10.095, -10.264], [3.422, 3.388, -10.217], [6.72, 3.51, -10.222], [3.312, 10.063, -10.2], [3.432, 6.752, -10.14], [0.061, 6.792, -10.074], [6.758, 1.706, -9.104], [3.357, 1.663, -9.059], [3.468, 5.062, -8.955], [3.342, 8.436, -8.928], [0.063, 8.484, -8.922], [6.742, 5.105, -8.916], [5.07, 1.685, -7.856], [1.674, 1.688, -7.845], [1.718, 5.073, -7.785], [5.083, 8.464, -7.775], [5.091, 5.084, -7.711], [1.702, 8.458, -7.704], [1.696, 3.37, -6.611], [5.08, 0.014, -6.607], [5.082, 3.36, -6.596], [1.692, 0.023, -6.583], [5.079, 6.782, -6.556], [1.698, 6.754, -6.558], [3.39, 0.019, -5.393], [3.386, 3.369, -5.398], [3.387, 6.772, -5.367], [-0.002, 0.009, -5.391], [0.006, 3.371, -5.398], [0.004, 6.764, -5.369], [3.387, 1.695, -4.186], [3.387, 5.069, -4.192], [3.384, 8.471, -4.19], [0.002, 1.692, -4.189], [-0.002, 5.067, -4.19], [0.002, 8.465, -4.19], [5.077, 8.461, -2.992], [5.077, 1.692, -2.992], [5.077, 5.077, -2.992], [1.692, 8.461, -2.992], [1.692, 1.692, -2.992], [1.692, 5.077, -2.992], [5.077, 0.0, -1.795], [5.077, 3.384, -1.795], [5.077, 6.769, -1.795], [1.692, 0.0, -1.795], [1.692, 3.384, -1.795], [1.692, 6.769, -1.795], [0.0, 6.769, -0.598], [0.0, 0.0, -0.598], [0.0, 3.384, -0.598], [3.384, 6.769, -0.598], [3.384, 0.0, -0.598], [3.384, 3.384, -0.598], [0.0, 8.461, 0.598], [0.0, 1.692, 0.598], [0.0, 5.077, 0.598], [3.384, 8.461, 0.598], [3.384, 1.692, 0.598], [3.384, 5.077, 0.598], [1.692, 5.077, 1.795], [1.692, 8.461, 1.795], [1.692, 1.692, 1.795], [5.077, 5.077, 1.795], [5.077, 8.461, 1.795], [5.077, 1.692, 1.795], [1.692, 6.769, 2.992], [1.692, 0.0, 2.992], [1.692, 3.384, 2.992], [5.077, 6.769, 2.992], [5.077, 0.0, 2.992], [5.077, 3.384, 2.992], [3.385, 3.384, 4.198], [3.377, 6.769, 4.19], [3.392, -0.001, 4.19], [0.0, 3.384, 4.185], [0.007, 6.772, 4.184], [-0.006, -0.005, 4.184], [3.382, 5.082, 5.394], [3.385, 8.46, 5.386], [3.387, 1.684, 5.394], [0.011, 5.082, 5.372], [0.0, 8.46, 5.384], [-0.011, 1.684, 5.372], [5.098, 5.094, 6.556], [1.671, 1.671, 6.556], [1.692, 8.491, 6.582], [5.078, 8.428, 6.582], [1.681, 5.075, 6.598], [5.088, 1.69, 6.598], [1.676, 3.328, 7.751], [5.065, 10.104, 7.766], [5.093, 3.438, 7.751], [1.705, 6.814, 7.766], [5.116, 6.74, 7.81], [1.653, 0.025, 7.81], [3.385, 3.382, 8.9], [3.399, 6.748, 8.97], [3.371, 0.013, 8.971], [6.769, 3.383, 9.003], [6.718, 10.125, 9.029], [0.052, 6.793, 9.029], [3.382, 8.456, 10.105], [3.112, 5.026, 10.12], [3.656, 1.736, 10.118], [0.454, 5.08, 10.121], [6.317, 1.684, 10.12], [0.001, 8.458, 10.369], [4.811, 8.778, 11.988], [1.956, 8.139, 11.993], [2.466, 2.285, 12.173], [4.283, 4.475, 12.187], [6.722, 5.691, 12.35], [0.028, 1.08, 12.354], [4.458, 6.719, 13.48], [2.286, 0.057, 13.484], [6.753, 3.392, 13.501], [2.205, 5.106, 13.742], [4.553, 1.72, 13.734], [0.003, 8.499, 13.741], [4.451, 9.332, 14.813], [2.309, 7.642, 14.821], [2.209, 2.56, 14.873], [4.538, 4.254, 14.889], [6.733, 6.012, 14.955], [0.013, 0.818, 14.971], [4.498, 6.805, 16.276], [6.761, 3.407, 16.252], [2.259, 0.011, 16.274], [2.248, 5.109, 16.286], [4.501, 1.697, 16.279], [6.764, 8.48, 16.276], [4.5, 4.25, 17.624], [6.782, 0.866, 17.671], [2.235, 7.628, 17.607], [2.254, 2.574, 17.605], [4.524, 9.344, 17.597], [6.756, 5.946, 17.648], [2.243, 5.1, 18.997], [4.511, 1.717, 18.981], [6.764, 8.48, 19.011], [6.754, 3.41, 19.006], [2.25, 0.015, 19.043], [4.503, 6.787, 19.016], [2.235, 2.538, 20.305], [4.5, 9.314, 20.324], [6.75, 5.945, 20.346], [6.75, 0.855, 20.39], [2.256, 7.637, 20.347], [4.499, 4.256, 20.334], [6.738, 3.393, 21.696], [2.26, 0.014, 21.699], [4.499, 6.785, 21.727], [4.506, 1.714, 21.756], [6.763, 8.489, 21.793], [2.244, 5.112, 21.816]]}}, {"contact_face": "(100)", "contact_strains_percent": [-3.5, -3.5], "area_angstrom2": 57.3, "formula": "As53B45Pt38Ti13", "electron_barrier_eV": 1.26, "hole_barrier_eV": 0.5, "interface_energy_J_per_m2": 1.35, "rough_electron_barriers_at_the_semiconductors_upper_and_lower_faces_from_the_field_in_its_middle_eV": [1.16, 1.36], "k_mesh": [4, 4, 1], "largest_force_eV_per_angstrom": 0.065, "relaxation_settled": true, "thickest_mixed_layer_angstrom": 1.0, "contact_atoms": 51, "contact_atoms_over_3.6_angstrom_from_the_semiconductors": 29, "structure_from_the_learned_potential": {"lattice_angstrom": [[3.384, 6.769, 0.0], [-6.769, 3.384, 0.0], [-1.012, -1.654, 38.11]], "species": ["Ti", "Ti", "Ti", "Ti", "Pt", "Pt", "Pt", "As", "Pt", "Pt", "As", "Pt", "Pt", "Pt", "As", "As", "As", "As", "As", "B", "B", "B", "B", "B", "As", "As", "As", "As", "As", "B", "B", "B", "B", "B", "As", "As", "As", "As", "As", "B", "B", "B", "B", "B", "As", "As", "As", "As", "As", "B", "B", "B", "B", "B", "As", "As", "As", "As", "As", "B", "B", "B", "B", "B", "As", "As", "As", "As", "As", "B", "B", "B", "B", "B", "As", "As", "As", "As", "As", "B", "B", "B", "B", "B", "As", "As", "As", "As", "As", "B", "B", "B", "B", "B", "As", "As", "As", "As", "As", "B", "B", "B", "B", "B", "As", "As", "As", "As", "As", "Pt", "Pt", "Ti", "Pt", "Pt", "Pt", "Pt", "As", "Pt", "Pt", "Pt", "Pt", "Ti", "Ti", "Ti", "Ti", "Pt", "Pt", "Pt", "Pt", "Pt", "Pt", "Pt", "Pt", "Pt", "Pt", "Pt", "Pt", "Ti", "Ti", "Ti", "Ti", "Pt", "Pt", "Pt", "Pt", "Pt", "Pt", "Pt", "Pt"], "cartesian_positions_angstrom": [[-0.017, 3.046, -15.621], [1.485, 6.073, -15.636], [-1.625, 7.742, -15.629], [-3.384, 4.472, -15.333], [0.854, 8.622, -15.616], [-4.277, 6.996, -15.522], [-5.943, 3.758, -15.555], [-0.449, 5.389, -14.144], [-2.52, 6.617, -13.576], [-1.71, 3.374, -13.608], [-0.871, 0.942, -13.681], [1.844, 4.994, -13.137], [-0.936, 9.252, -13.686], [-5.184, 5.192, -13.241], [-5.072, 6.726, -11.339], [-1.741, 6.369, -11.25], [1.718, 6.683, -11.397], [-5.04, 3.395, -11.481], [-1.691, 3.851, -11.228], [0.015, 6.75, -10.212], [0.009, 3.429, -10.141], [-3.408, 6.714, -10.105], [-3.359, 10.134, -10.25], [-3.419, 3.46, -10.176], [-3.386, 1.708, -9.044], [-0.013, 1.686, -9.014], [0.046, 5.096, -8.929], [-3.361, 8.461, -9.0], [-3.434, 5.07, -8.89], [-1.7, 1.687, -7.811], [-1.678, 8.462, -7.801], [-1.69, 5.078, -7.758], [-5.121, 5.076, -7.746], [1.728, 5.09, -7.758], [-1.687, 3.374, -6.588], [-5.086, 3.376, -6.577], [1.699, 6.781, -6.58], [-1.686, 6.779, -6.582], [1.689, 3.391, -6.569], [0.004, 6.774, -5.385], [-3.385, 3.383, -5.389], [-3.381, 6.77, -5.383], [-6.77, 3.385, -5.377], [-0.002, 3.387, -5.379], [-3.383, 1.695, -4.188], [-3.381, 5.076, -4.191], [-3.387, 8.461, -4.186], [0.003, 1.694, -4.185], [-0.002, 5.081, -4.188], [1.692, 5.077, -2.992], [-1.692, 1.692, -2.992], [-1.692, 5.077, -2.992], [-1.692, 8.461, -2.992], [-5.077, 5.077, -2.992], [1.692, 6.769, -1.795], [-1.692, 3.384, -1.795], [-1.692, 6.769, -1.795], [-5.077, 3.384, -1.795], [1.692, 3.384, -1.795], [-3.384, 6.769, -0.598], [-6.769, 3.384, -0.598], [0.0, 3.384, -0.598], [0.0, 6.769, -0.598], [-3.384, 3.384, -0.598], [-3.384, 8.461, 0.598], [0.0, 1.692, 0.598], [0.0, 5.077, 0.598], [-3.384, 1.692, 0.598], [-3.384, 5.077, 0.598], [-1.692, 5.077, 1.795], [-1.692, 8.461, 1.795], [-5.077, 5.077, 1.795], [1.692, 5.077, 1.795], [-1.692, 1.692, 1.795], [-1.692, 6.769, 2.992], [-5.077, 3.384, 2.992], [-5.077, 6.769, 2.992], [1.692, 6.769, 2.992], [-1.692, 3.384, 2.992], [-0.003, 3.39, 4.192], [0.002, 6.765, 4.186], [-3.384, 3.379, 4.192], [-3.385, 6.762, 4.182], [-3.386, 10.158, 4.185], [-0.009, 5.083, 5.396], [-3.374, 1.68, 5.384], [-3.376, 5.075, 5.388], [-3.392, 8.457, 5.364], [-0.004, 1.699, 5.385], [-1.702, 8.422, 6.538], [-5.075, 5.083, 6.565], [1.693, 5.107, 6.57], [-1.684, 1.7, 6.605], [-1.696, 5.062, 6.619], [-5.063, 3.337, 7.681], [1.692, 3.425, 7.751], [-1.718, 6.763, 7.8], [1.701, 6.788, 7.803], [-1.689, 3.371, 7.856], [-6.692, 3.381, 8.917], [-3.45, 3.335, 8.957], [-0.022, 6.786, 8.98], [-3.439, 6.774, 8.995], [0.054, 3.409, 9.024], [-3.777, 5.018, 10.076], [0.493, 1.627, 10.098], [-0.067, 8.435, 10.211], [-3.34, 8.514, 10.175], [-0.007, 5.154, 10.197], [1.732, 5.832, 11.788], [-1.783, 8.072, 12.006], [-0.24, 2.962, 12.21], [-2.444, 1.836, 12.418], [-3.426, 4.539, 12.468], [-6.178, 3.821, 12.518], [-0.884, 5.432, 12.492], [-4.349, 6.921, 12.616], [-3.508, 8.647, 14.362], [-1.769, 3.598, 14.43], [-0.213, 7.164, 14.452], [-5.324, 5.488, 14.467], [-4.39, 2.895, 14.301], [-2.605, 6.13, 14.498], [-0.994, 1.024, 14.484], [0.658, 4.668, 14.538], [1.534, 6.229, 16.458], [-1.862, 7.913, 16.508], [-0.17, 2.832, 16.51], [-3.551, 4.531, 16.447], [-1.012, 5.37, 16.486], [-4.392, 7.074, 16.478], [-2.709, 2.004, 16.482], [-6.074, 3.667, 16.443], [-0.154, 7.064, 18.48], [-3.556, 8.761, 18.502], [-1.873, 3.689, 18.519], [-5.222, 5.375, 18.48], [0.705, 4.518, 18.502], [-2.726, 6.237, 18.525], [-1.022, 1.149, 18.518], [-4.394, 2.823, 18.503], [1.532, 6.222, 20.498], [-1.842, 7.928, 20.518], [-0.154, 2.83, 20.513], [-3.55, 4.504, 20.582], [-1.02, 5.361, 20.5], [-4.377, 7.068, 20.588], [-2.693, 2.008, 20.582], [-6.072, 3.686, 20.478]]}, "structure_relaxed_in_r2scan": {"lattice_angstrom": [[3.384, 6.769, 0.0], [-6.769, 3.384, 0.0], [-0.995, -1.665, 38.139]], "species": ["Ti", "Ti", "Ti", "Ti", "Pt", "Pt", "Pt", "As", "Pt", "Pt", "As", "Pt", "Pt", "Pt", "As", "As", "As", "As", "As", "B", "B", "B", "B", "B", "As", "As", "As", "As", "As", "B", "B", "B", "B", "B", "As", "As", "As", "As", "As", "B", "B", "B", "B", "B", "As", "As", "As", "As", "As", "B", "B", "B", "B", "B", "As", "As", "As", "As", "As", "B", "B", "B", "B", "B", "As", "As", "As", "As", "As", "B", "B", "B", "B", "B", "As", "As", "As", "As", "As", "B", "B", "B", "B", "B", "As", "As", "As", "As", "As", "B", "B", "B", "B", "B", "As", "As", "As", "As", "As", "B", "B", "B", "B", "B", "As", "As", "As", "As", "As", "Pt", "Pt", "Ti", "Pt", "Pt", "Pt", "Pt", "As", "Pt", "Pt", "Pt", "Pt", "Ti", "Ti", "Ti", "Ti", "Pt", "Pt", "Pt", "Pt", "Pt", "Pt", "Pt", "Pt", "Pt", "Pt", "Pt", "Pt", "Ti", "Ti", "Ti", "Ti", "Pt", "Pt", "Pt", "Pt", "Pt", "Pt", "Pt", "Pt"], "cartesian_positions_angstrom": [[-0.05, 3.054, -15.643], [1.448, 6.047, -15.671], [-1.67, 7.79, -15.634], [-3.374, 4.461, -15.287], [0.826, 8.615, -15.631], [-4.283, 6.98, -15.523], [-5.92, 3.744, -15.576], [-0.442, 5.349, -14.128], [-2.542, 6.681, -13.569], [-1.672, 3.311, -13.609], [-0.869, 0.862, -13.773], [1.894, 5.0, -13.121], [-0.924, 9.258, -13.675], [-5.186, 5.22, -13.28], [-5.06, 6.744, -11.352], [-1.74, 6.368, -11.259], [1.702, 6.709, -11.373], [-5.04, 3.432, -11.479], [-1.692, 3.816, -11.238], [-0.002, 6.73, -10.192], [0.014, 3.426, -10.156], [-3.407, 6.708, -10.108], [-3.358, 10.132, -10.244], [-3.419, 3.466, -10.172], [-3.39, 1.703, -9.037], [-0.002, 1.689, -9.01], [0.038, 5.084, -8.92], [-3.359, 8.452, -8.994], [-3.431, 5.07, -8.88], [-1.699, 1.691, -7.813], [-1.678, 8.458, -7.795], [-1.69, 5.074, -7.746], [-5.118, 5.076, -7.739], [1.727, 5.088, -7.76], [-1.69, 3.373, -6.582], [-5.088, 3.374, -6.575], [1.699, 6.782, -6.584], [-1.684, 6.775, -6.577], [1.689, 3.39, -6.565], [0.006, 6.774, -5.383], [-3.386, 3.381, -5.388], [-3.381, 6.771, -5.381], [-6.771, 3.384, -5.378], [-0.003, 3.387, -5.377], [-3.384, 1.694, -4.187], [-3.382, 5.075, -4.19], [-3.388, 8.462, -4.185], [0.003, 1.692, -4.185], [-0.002, 5.08, -4.187], [1.692, 5.077, -2.992], [-1.692, 1.692, -2.992], [-1.692, 5.077, -2.992], [-1.692, 8.461, -2.992], [-5.077, 5.077, -2.992], [1.692, 6.769, -1.795], [-1.692, 3.384, -1.795], [-1.692, 6.769, -1.795], [-5.077, 3.384, -1.795], [1.692, 3.384, -1.795], [-3.384, 6.769, -0.598], [-6.769, 3.384, -0.598], [0.0, 3.384, -0.598], [0.0, 6.769, -0.598], [-3.384, 3.384, -0.598], [-3.384, 8.461, 0.598], [0.0, 1.692, 0.598], [0.0, 5.077, 0.598], [-3.384, 1.692, 0.598], [-3.384, 5.077, 0.598], [-1.692, 5.077, 1.795], [-1.692, 8.461, 1.795], [-5.077, 5.077, 1.795], [1.692, 5.077, 1.795], [-1.692, 1.692, 1.795], [-1.692, 6.769, 2.992], [-5.077, 3.384, 2.992], [-5.077, 6.769, 2.992], [1.692, 6.769, 2.992], [-1.692, 3.384, 2.992], [-0.003, 3.394, 4.191], [0.002, 6.768, 4.187], [-3.384, 3.383, 4.191], [-3.385, 6.766, 4.178], [-3.385, 10.162, 4.182], [-0.011, 5.087, 5.397], [-3.376, 1.684, 5.384], [-3.378, 5.08, 5.384], [-3.392, 8.461, 5.357], [-0.004, 1.704, 5.381], [-1.706, 8.427, 6.535], [-5.076, 5.09, 6.555], [1.697, 5.113, 6.563], [-1.683, 1.711, 6.601], [-1.704, 5.072, 6.618], [-5.068, 3.345, 7.672], [1.696, 3.431, 7.739], [-1.724, 6.774, 7.804], [1.707, 6.793, 7.794], [-1.692, 3.381, 7.849], [-6.692, 3.384, 8.914], [-3.461, 3.339, 8.949], [-0.015, 6.79, 8.98], [-3.446, 6.791, 9.004], [0.062, 3.424, 9.013], [-3.774, 5.023, 10.072], [0.478, 1.65, 10.075], [-0.06, 8.437, 10.206], [-3.39, 8.536, 10.183], [0.034, 5.163, 10.212], [1.715, 5.93, 11.891], [-1.784, 8.067, 11.979], [-0.173, 2.966, 12.199], [-2.45, 1.912, 12.408], [-3.448, 4.535, 12.49], [-6.12, 3.801, 12.548], [-0.922, 5.414, 12.49], [-4.384, 6.938, 12.646], [-3.474, 8.597, 14.399], [-1.74, 3.572, 14.455], [-0.208, 7.162, 14.456], [-5.316, 5.465, 14.498], [-4.36, 2.884, 14.302], [-2.606, 6.092, 14.491], [-1.009, 0.986, 14.404], [0.667, 4.681, 14.489], [1.542, 6.207, 16.44], [-1.853, 7.885, 16.528], [-0.165, 2.806, 16.546], [-3.543, 4.504, 16.451], [-0.999, 5.345, 16.478], [-4.396, 7.046, 16.515], [-2.7, 1.977, 16.505], [-6.068, 3.642, 16.422], [-0.144, 7.032, 18.495], [-3.552, 8.747, 18.502], [-1.89, 3.679, 18.531], [-5.209, 5.33, 18.499], [0.706, 4.496, 18.527], [-2.712, 6.217, 18.553], [-1.008, 1.126, 18.54], [-4.395, 2.803, 18.52], [1.543, 6.195, 20.539], [-1.838, 7.903, 20.54], [-0.152, 2.802, 20.502], [-3.535, 4.483, 20.638], [-1.012, 5.339, 20.51], [-4.381, 7.039, 20.582], [-2.696, 1.977, 20.566], [-6.06, 3.661, 20.494]]}}], "notes_on_the_results": {"notes": ["in cells 1 and 2 the two interfaces together are rich in the semiconductor's anions, as the search could choose among a face's endings and add atoms; a real contact with fewer to draw on could have another barrier", "at hole barriers under 0.23 eV the Fermi level is inside r²SCAN's own valence band, whose holes may hold the barrier up", "the search could add or remove atoms at the chemical potentials given, as if from a reservoir, and the interface energy includes what that gained; had the two crystals been their only source, with pure elements left over, the same cells would give 1.62 J/m², or less if those elements reacted in turn"]}, "run_times": ["structure search with the learned potential PET-MAD, 2 runs (149 to 180 atoms): 964 to 1,060 s each on 16 vCPUs (AMD EPYC).", "r²SCAN relaxation in our DFT code, 2 runs (149 to 180 atoms): 203 to 208 s each on 16 vCPUs (AMD EPYC, Intel Xeon).", "r²SCAN single point in our DFT code (180 atoms): 1,283 s on 60 vCPUs (Intel Xeon).", "r²SCAN single point in our DFT code (149 atoms): 258 s on 16 vCPUs (AMD EPYC)."]}